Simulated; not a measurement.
{"formula": "C10H10N2S6Zn", "space_group": "C2/c", "property": "point defect", "of": {"defect": "H vacancy", "site_is_one_of": [["H", "8f", 0.0563, 0.3547, 0.5836], ["H", "8f", 0.1248, 0.3258, 0.0598], ["H", "8f", 0.1416, 0.1428, 0.1941], ["H", "8f", 0.1827, 0.0216, 0.4393], ["H", "8f", 0.2128, 0.1973, 0.5829]]}, "method": {"name": "r²SCAN+rVV10 supercell at one k-point, searched from several starting structures in PBEsol, corrected for its size, and set against HSE06's band edges", "program": "VASP 6.6.1, with our DFT code for the band edges and the permittivity, and pydefect 0.10.1 for the correction"}, "notes": ["Only the nearest neighbours are listed, so longer bonds may be left out.", "The remaining notes are on the crystal's structure and ground state.", "In a crystal of molecules, the gap in r²SCAN+rVV10 was typically 35 to 45% narrower than by G₀W₀ in our tests."], "caution": "Some of these results are doubtful; see the notes after them.", "structure": {"cell": {"a": 13.258, "b": 8.854, "c": 14.413, "beta": 112.42}, "sites": [["N", "8f", 0.0204, 0.0766, 0.3672], ["H", "8f", 0.0563, 0.3547, 0.5836], ["H", "8f", 0.1248, 0.3258, 0.0598], ["H", "8f", 0.1416, 0.1428, 0.1941], ["H", "8f", 0.1827, 0.0216, 0.4393], ["H", "8f", 0.2128, 0.1973, 0.5829], ["Zn", "4e", 0, 0.9321, 0.25], ["C", "8f", 0.0464, 0.2776, 0.5223], ["C", "8f", 0.0541, 0.2614, 0.0563], ["C", "8f", 0.064, 0.1592, 0.132], ["C", "8f", 0.1175, 0.0922, 0.4432], ["C", "8f", 0.1335, 0.1907, 0.5221], ["S", "8f", 0.0841, 0.4581, 0.2666], ["S", "8f", 0.1554, 0.3719, 0.8667], ["S", "8f", 0.1632, 0.1862, 0.784]], "relaxed_in": "r²SCAN+rVV10", "starting_structure": "a measured one from the Crystallography Open Database"}, "values": {"stable_charges": null, "transition_levels": null, "formation_energy_with_fermi_level_at_valence_band_top_eV": null, "formation_energy_with_fermi_level_in_mid_gap_eV": null}, "ground_state": {"method": "r²SCAN+rVV10", "program": "our DFT code", "energy_above_hull_meV_per_atom": 187, "magnetic_order": "none"}, "notes_on_the_results": {"notes": ["Charges from +3 to −3 were calculated, in a supercell of 116 atoms whose images lie 8.9 Å apart. There, at one mean-value k-point, away from Γ, VASP relaxed eleven defect structures with PBEsol, and then, with r²SCAN+rVV10, the best at each charge that the defect held. A relaxation stops, often at its first step in the second functional, once it is predicted to gain under 4 meV more in the first or 8 meV in the second, and that gain is counted. One that runs out of steps may have up to 50 meV left. The size correction (after Kumagai and Oba) uses a static permittivity of 3.4 to 4.1 by axis. Of the five sites that H has, only three were calculated.", "The band edges are HSE06's, by our DFT code, 3.3 eV apart. Aligned by the mean electrostatic potential, HSE06's valence-band top lies 0.44 eV below r²SCAN+rVV10's, and its conduction-band bottom 0.39 eV above r²SCAN+rVV10's, whose gap is 2.47 eV with the supercell's settings. Unless it is said below, a deep level stays put while those edges move, so its depth changes by that edge's shift.", "The defect's levels aren't settled, since at a charge of −2 a run didn't finish or didn't settle, and at a charge of +3, +1 and −3 the whole cell rearranged.", "The study goes on without counting those runs of the defect, so none of the numbers below is settled. That leaves no calculated state at a charge of +3, +1 and −3, though one there may be stable. It may lie far lower, so any formation energy below may be far too high, and any charge beyond those that were calculated is a guess. The perfect crystal itself may gain by the distortion that one of the defect's states sets off. As the Fermi level rises through the gap, the defect's charge goes from 0 to −1. (0/−1) lies 2.27 eV above the valence-band top and 1.02 eV below the conduction-band bottom.", "At a charge of 0, with one unpaired electron and 94% of the atoms' spin on two S, one H atom nearby moves 1.4 Å, and then has 1 C at 1.08 Å, while 2 other H atoms move 0.8 to 1.2 Å, and one C and one S have formed a bond of 1.77 Å. At a charge of −1, one H atom nearby moves 1.4 Å, and then has 1 C at 1.08 Å, while 2 other H atoms move 0.8 to 1.2 Å, and one C and one S have formed a bond of 1.78 Å.", "Formation energy, not settled: 1.52 eV with the Fermi level in mid-gap (1.52 eV at the valence-band top and 0.49 eV at the conduction-band bottom), with a chemical potential, counted from the element at 0 K, of −0.32 eV for H, in equilibrium with elemental C, elemental S, solid CH₄ from the Materials Project and solid (NH₄)₂S₅ from the Materials Project. By these energies the crystal can't form from H₂ and N₂ at 1000 K and 1 bar (−0.71 eV for H and −1.03 eV for N), so, of the growths that its competing phases allow, the one that needs the least of those gases is taken, whether or not it is the best. These energies put the crystal 187 meV per atom above its competing phases of other formulas, so it is taken as level with them, which narrows the chemical potentials' range or fixes them.", "At a charge of −1 the defect can capture a hole from the valence-band top, which frees 2.27 eV. Its luminescence isn't settled, since its levels aren't, so these numbers are only for information. The atoms then move, by 2.9 amu^½ Å in mass-weighted distance, and give 0.31 eV to phonons, so the emission peaks at 1.96 eV. Of that relaxation, 0.06 eV is the correction for the cell's size, mostly for the ions' polarisation beyond it. The motion and its forces are only those within the cell. By the forces that set off that motion, the phonons' mean energy is 56 meV, and so the Huang–Rhys factor is 5.6. That makes the band 0.31 eV wide at half its height in the cold, and 0.35 eV at 300 K. The two states' parabolas cross 3.1 eV up, which is the classical barrier to capture without light. Any error in HSE06's gap passes into these energies.", "At a charge of +3, +1, −2 and −3 at least one starting structure didn't settle, or rearranged the whole cell, and is left out. It didn't settle on every site, so a lower one may have been missed.", "These further numbers aren't settled. States at a charge of +1 and −3 aren't counted, since the whole cell rearranged. If they are counted, then by r²SCAN+rVV10's own states, at +1, 0, −1, −2 and −3, (+1/0) lies 0.40 eV above the valence-band top, and the uncounted state at a charge of −3 misses being stable by 0.52 eV.", "The remaining notes are on the crystal's structure and ground state.", "Its volume ends 5% smaller than in the measured structure from which it began. The calculation leaves out thermal and zero-point expansion."], "on_the_method": {"known_error": "This sort of defect wasn't checked systematically, but donors' levels deeper than 0.1 eV were 0.4 eV from measured ones on average, and anion vacancies' 0.6 eV; formation energies were 0.5 eV off for Schottky and Frenkel pairs, nearly all in halides, and a like calculation of neutral oxygen vacancies was 0.8 eV off."}}, "run_times": {"this_property": ["Our DFT code, r²SCAN single point, 2 runs (58 atoms): 8 s (15 k-points) and 11 s (63 k-points) on 16 vCPUs (AMD EPYC).", "Our DFT code, r²SCAN single point with band energies, 3 runs (58 atoms): from 9 s (30 k-points, bands at 4 k-points) to 18 s (15 k-points, bands at 53 k-points) on 16 vCPUs (AMD EPYC), summing to 41 s.", "Our DFT code, HSE06 single point with band energies (58 atoms, 15 k-points, bands at 2 k-points): 6.5 min on 32 vCPUs (Intel Xeon).", "Our DFT code, r²SCAN DFPT Γ-point phonons, permittivity and Born charges with their ground state (58 atoms, 24 k-points, further k-points of its own for the field's response): 3.2 min on 16 vCPUs (AMD EPYC).", "pydefect, finite-size charge corrections, 17 runs: 2 to 5 s each on 4 vCPUs, summing to 47 s.", "Its runs, timed or not, include those on the perfect crystal, and any on an element, but not those behind its hull of competing phases."]}}